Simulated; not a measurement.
{"formula": "Cu6InO8", "space_group": "Fm-3m", "property": "pair of antisites", "of": {"defect": "Cu and In on each other's sites", "charge": 0}, "method": {"name": "r²SCAN supercell, relaxed in a fixed cell", "program": "dft", "known_error": "It wasn't checked against measurement; in our tests larger cells changed it by up to 0.52 eV, and may change it by more where the two atoms aren't neighbours or leave their sites."}, "notes": ["Two nearby atoms of unlike elements, from among Cu and In, were exchanged in a ferrimagnetic supercell of 90 atoms that repeats every 11.2 Å, and all atoms were relaxed in the fixed cell.", "The remaining notes are on the crystal's structure and ground state.", "Without a U, r²SCAN can turn an insulating oxide or halide with moments into a metal.", "r²SCAN can give a metal moments that are too large, or that the real one lacks, and can choose the wrong order."], "caution": "The crystal's structure or ground state is in some doubt; see the notes after the results.", "values": {"energy_to_exchange_two_nearby_atoms_eV": 2.92}, "structure": {"cell": {"a": 9.143}, "sites": [["Cu", "24d", 0, 0.25, 0.25], ["In", "4a", 0, 0, 0], ["O", "32f", 0.1425, 0.1425, 0.1425]], "relaxed_in": "r²SCAN", "starting_structure": "a calculated one from the Materials Project"}, "ground_state": {"method": "r²SCAN", "program": "dft", "energy_above_hull_meV_per_atom": 15, "magnetic_order": "ferrimagnetic"}, "notes_on_the_results": {"notes": ["The cheapest pair is Cu–In (3.24 Å), whose exchange takes 2.92 eV.", "The mean distance to the atoms that were nearest to each site goes from 1.92 to 2.07 Å with In on Cu's site (4 O) and from 2.26 to 2.22 Å with Cu on In's site (8 O, which end at 2.02 to 2.32 Å).", "The exchanged atoms' moments: Cu +0.7 μB, against +0.5 on its own site. Each is counted in a sphere whose size follows the atom's shortest bond, so part of a change can come from that. It changes the crystal's net moment by +0.20 μB.", "A learned potential (PET-OMat) gave DFT its first guesses, and found no other low minimum by pushing the atoms around this pair, leaving aside any in which it goes back. Also relaxed: another Cu–In (3.24 Å), 0.01 eV higher; Cu–In (3.23 Å), 0.13 eV higher; another Cu–In (3.23 Å), 0.14 eV higher.", "The remaining notes are on the crystal's structure and ground state.", "In its magnetic order, a distortion strains the crystal by up to 0.2% and shifts atoms by up to 0.03 Å, which is averaged out in the structure that is given."]}, "run_times": {"this_property": ["The learned potential PET-OMat, relaxations of a supercell with an antisite pair (90 atoms, 4 defect positions): 63 s on 16 vCPUs (AMD EPYC).", "r²SCAN relaxation in a fixed cell, 5 runs (90 atoms, 16 k-points, spin-polarised): from 2.2 min (5 steps) to 6.3 min (7 steps) on 16 vCPUs (AMD EPYC), summing to 20 min.", "r²SCAN single point, 8 runs (90 atoms, spin-polarised): from 1.9 min (16 k-points) to 18 min (135 k-points) on 16 vCPUs, summing to 79 min.", "r²SCAN single point, 2 runs (15 atoms, spin-polarised): 26 s (96 k-points) and 83 s (810 k-points) on 4 vCPUs (Intel Xeon 6975P-C).", "Together these used 27 vCPU-hours.", "Its runs, timed or not, include those on the perfect crystal."]}}